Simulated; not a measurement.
{"formula": "BaGe2S5", "space_group": "Fd-3m", "property": "phonon spectrum", "method": {"name": "harmonic phonons by finite displacements in r²SCAN+rVV10", "program": "Our DFT code for the forces and phonopy 4.13 for the interpolation, with our own scripts for the force constants and sums", "known_error": "In our tests of r²SCAN, 11 of 136 crystals with a measured structure had an imaginary mode, and in 7 crystals whose lowest mode was at 20i to 73i cm⁻¹, VASP's lay within 9 cm⁻¹ of it."}, "notes": ["The force constants are from frozen waves at 3 distinct wavevectors, on a superlattice that is at least 21 Å across.", "The LO–TO splitting is from Born charges and ε∞ found by perturbation theory in our DFT code with r²SCAN.", "The zone's boundary is listed only where a wave doubles the cell.", "The dispersion's lines are in the reciprocal axes of the conventional cell, and run from Γ up to the wave that doubles the primitive cell. A point with * is interpolated, which is least sure for the lowest branches, and can make a real mode imaginary. At ζ = 0 the longitudinal modes have their shift for that direction. Only the lowest and the highest modes are listed, and … stands for the rest.", "A negative frequency is an imaginary one.", "The remaining notes are on the crystal's structure and ground state.", "The gap in r²SCAN+rVV10 is typically 20 to 30% too narrow, by our tests."], "caution": "Some of these results are doubtful; see the notes after them.", "structure": {"origin_choice": 2, "cell": {"a": 14.936}, "sites": [["Ba", "16c", 0, 0, 0], ["Ge", "32e", 0.2913, 0.2913, 0.2913], ["S", "32e", 0.2083, 0.2083, 0.2083], ["S", "48f", 0.4501, 0.125, 0.125]], "relaxed_in": "r²SCAN+rVV10", "starting_structure": "a measured one from the Crystallography Open Database"}, "values": {"has_imaginary_modes": true, "most_imaginary_frequency_cm-1": -27, "most_imaginary_at": "Γ", "highest_frequency_cm-1": 467, "optical_frequencies_at_gamma_cm-1": [-27, -27, -27, 38, 38, 57, 57, 57, 57, 57, 57, 62, 62, 62, 71, 71, 71, 73, 73, 73, 95, 95, 95, 106, 106, 107, 107, 107, 107, 108, 108, 139, 139, 139, 140, 140, 140, 167, 167, 167, 171, 171, 171, 173, 173, 176, 176, 176, 181, 181, 181, 181, 181, 188, 188, 188, 194, 194, 194, 201, 214, 348, 348, 348, 349, 349, 355, 355, 355, 366, 366, 366, 369, 369, 369, 382, 382, 393, 393, 393, 396, 396, 398, 398, 398, 438, 438, 438, 443, 443, 443, 461, 467], "frequencies_at_zone_boundary_cm-1": {"L": [-26, 28, 28, 29, 29, 39, 39, 47, 47, 53, 53, 55, 57, 60, 60, 62, 69, 73, 73, 73, 76, 77, 77, 95, 98, 104, 104, 105, 105, 107, 107, 107, 108, 108, 138, 138, 140, 140, 146, 147, 165, 165, 166, 166, 168, 170, 174, 174, 178, 179, 179, 179, 183, 183, 184, 184, 187, 187, 189, 189, 196, 197, 201, 203, 348, 348, 349, 349, 350, 352, 352, 353, 366, 366, 366, 369, 370, 370, 383, 383, 389, 389, 391, 397, 397, 398, 398, 418, 440, 440, 441, 441, 450, 451, 461, 464], "X": [23, 23, 23, 23, 32, 32, 44, 44, 50, 50, 59, 59, 62, 62, 66, 66, 70, 70, 71, 71, 76, 76, 86, 86, 103, 103, 103, 103, 106, 106, 107, 107, 107, 107, 137, 137, 143, 143, 145, 145, 165, 165, 166, 166, 167, 167, 176, 176, 179, 179, 180, 180, 181, 181, 185, 185, 185, 185, 189, 189, 193, 193, 201, 201, 348, 348, 350, 350, 351, 351, 352, 352, 366, 366, 368, 368, 370, 370, 385, 385, 388, 388, 389, 389, 400, 400, 409, 409, 441, 441, 442, 442, 454, 454, 460, 460]}, "dispersion_cm-1": {"(ζ, 0, 0)": {"ζ = 0": [-27, -27, -27, 0, 0, 0, 38, 38, 57, 57, 57, 57, 57, 62, 62, 62, 67, 71, 71, 73, 73, 73, 81, 95, 95, 95, 106, 106, 107, 107, 107, 107, 108, 108, "…", 438, 438, 443, 443, 443, 451, 461, 467], "ζ = 1/2*": [-16, -13, -13, 20, 20, 34, 38, 43, 55, 55, 57, 57, 60, 60, 62, 64, 66, 71, 71, 73, 74, 74, "…", 442, 442, 447, 452, 460, 466], "ζ = 1": [23, 23, 23, 23, 32, 32, 44, 44, 50, 50, 59, 59, 62, 62, 66, 66, 70, 70, 71, 71, 76, 76, 86, 86, 103, 103, 103, 103, 106, 106, "…", 409, 409, 441, 441, 442, 442, 454, 454, 460, 460]}, "(ζ, ζ, 0)": {"ζ = 0": [-27, -27, -27, 0, 0, 0, 38, 38, 57, 57, 57, 57, 57, 62, 62, 62, 67, 71, 71, 73, 73, 73, 81, 95, 95, 95, 106, 106, 107, 107, 107, 107, 108, 108, "…", 438, 438, 443, 443, 443, 451, 461, 467], "ζ = 1/2*": [-20, 16, 27, 28, 34, 35, 36, 48, 50, 53, 53, 57, 58, 60, 62, "…", 442, 450, 453, 460, 464], "ζ = 1": [23, 23, 23, 23, 32, 32, 44, 44, 50, 50, 59, 59, 62, 62, 66, 66, 70, 70, 71, 71, 76, 76, 86, 86, 103, 103, 103, 103, 106, 106, "…", 409, 409, 441, 441, 442, 442, 454, 454, 460, 460]}, "(ζ, ζ, ζ)": {"ζ = 0": [-27, -27, -27, 0, 0, 0, 38, 38, 57, 57, 57, 57, 57, 62, 62, 62, 67, 71, 71, 73, 73, 73, 81, 95, 95, 95, 106, 106, 107, 107, 107, 107, 108, 108, "…", 438, 438, 443, 443, 443, 451, 461, 467], "ζ = 1/4*": [-27, -11, -11, 22, 22, 34, 36, 36, 55, 55, 56, 56, 58, 60, 60, 62, 70, 71, 73, 73, 74, 74, 78, "…", 442, 442, 446, 452, 461, 466], "ζ = 1/2": [-26, 28, 28, 29, 29, 39, 39, 47, 47, 53, 53, 55, 57, 60, 60, 62, 69, 73, 73, 73, 76, 77, 77, "…", 441, 441, 450, 451, 461, 464]}}, "density_of_states": {"bin_width_cm-1": 25, "percent_of_modes": [2, 6, 12, 5, 10, 6, 8, 15, 2, 0, 0, 0, 0, 4, 11, 9, 2, 5, 4], "percent_imaginary": 1.2}, "mean_frequency_cm-1": null, "zero_point_energy_meV_per_atom": null, "vibrational_entropy_J_per_K_mol_atoms": null, "isochoric_heat_capacity_J_per_K_mol_atoms": null}, "ground_state": {"method": "r²SCAN+rVV10", "program": "our DFT code", "energy_above_hull_meV_per_atom": 0, "magnetic_order": "none"}, "notes_on_the_results": {"notes": ["There are imaginary modes at 2 of the 3 wavevectors that were calculated. The lowest calculated mode is 27i cm⁻¹ at Γ. It has 68% of its kinetic energy on Ba, 22% on S and 10% on Ge. Ba moves furthest. So the crystal would distort at 0 K, unless zero-point motion prevents it. Heat can make such a structure stable, which harmonic phonons can't show.", "The optical frequencies at Γ are without the shift of the longitudinal modes, which takes none above the highest.", "The sums over the modes don't count as values, since they need every mode to be real. With every imaginary mode, which is 1.2% of all, taken as a real one of the same size, the sums over the zone give a mean frequency of 209 cm⁻¹, a zero-point energy of 38.9 meV per atom, and at 298 K an entropy of 33.3 and a heat capacity of 22.3 J/(K·mol of atoms). The lowest gap in the spectrum runs from 108 to 137 cm⁻¹."]}, "run_times": {"this_property": ["Our DFT code, r²SCAN+rVV10 single point (32 atoms, 32 k-points): 34 s on 4 vCPUs (AMD EPYC).", "Our DFT code, r²SCAN+rVV10 single point, 8 runs (32 atoms, 32 k-points): 22 to 31 s each on 16 vCPUs (AMD EPYC), summing to 3.6 min.", "Our DFT code, r²SCAN+rVV10 single point, 20 runs (64 atoms, 16 k-points): 37 to 57 s each on 16 vCPUs (AMD EPYC), summing to 15 min.", "Our DFT code, r²SCAN DFPT permittivity and Born charges with their ground state (32 atoms, 3×3×3 k-mesh, further k-points of its own for the field's response): 44 s on 16 vCPUs (AMD EPYC).", "phonopy, phonon spectrum and thermal properties from given force constants (32 atoms): 6 s on 4 vCPUs (AMD EPYC).", "phonopy, phonon density of states from given force constants (32 atoms): 2 s on 4 vCPUs (AMD EPYC).", "phonopy, phonon dispersion from given force constants (32 atoms): 2 s on 4 vCPUs (AMD EPYC).", "Together these used 5.3 vCPU-hours."]}}